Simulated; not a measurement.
{"formula": "W18O49", "space_group": "P2/m", "property": "relaxed structure and ground state", "method": {"name": "r²SCAN0", "program": "dft", "in_general": "The crystal is relaxed with density functional theory in a plane-wave PAW code, using r²SCAN0, a hybrid of r²SCAN with a quarter of exact exchange, with spin. DFT starts from a learned potential's guess (PET-MAD or PET-OMat) where that lies near the starting structure, and from the starting structure too where the guess goes far. A few collinear magnetic orders are tried wherever a moment survives, and the relaxation keeps the starting symmetry unless such an order lowers it. All this is at 0 K, for perfectly ordered crystals, without zero-point energy, spin–orbit coupling, a Hubbard U or long-range dispersion forces. Here r²SCAN relaxes each crystal first and searches its magnetic orders. r²SCAN0 then relaxes it again on a coarser k-mesh, and its energy is corrected to the usual mesh by the change that r²SCAN shows between the two. In HSE06, where we tested it, that leaves an error of about 2 meV per atom in an insulator, and up to 20 in a metal. Where both functionals give a crystal no moments and a gap of over 0.15 eV, and r²SCAN shows that the coarser mesh displaces its structure, that is corrected in the same way.", "caveats": ["This is the oxide that is also written WO₂.₇₂."]}, "notes": ["r²SCAN0 began from r²SCAN's result, and ran on a coarser k-mesh. Its energy is corrected to the usual mesh by the change that r²SCAN shows between the two, which in a metal leaves it uncertain by 5 to 20 meV per atom."], "structure": {"cell": {"a": 13.967, "b": 3.755, "c": 17.614, "beta": 110.63}, "sites": [["W", "2m", 0.0235, 0, 0.7753], ["W", "2m", 0.0696, 0, 0.5716], ["W", "2m", 0.1236, 0, 0.0866], ["W", "2m", 0.2015, 0, 0.4134], ["W", "2m", 0.2453, 0, 0.7555], ["W", "2m", 0.2842, 0, 0.9528], ["W", "2m", 0.3524, 0, 0.2782], ["W", "2m", 0.3677, 0, 0.6277], ["W", "2m", 0.4942, 0, 0.8586], ["O", "1a", 0, 0, 0], ["O", "2m", 0.0361, 0, 0.1504], ["O", "2m", 0.085, 0, 0.463], ["O", "2m", 0.0926, 0, 0.3125], ["O", "2m", 0.0967, 0, 0.6937], ["O", "2m", 0.1743, 0, 0.8409], ["O", "2m", 0.2069, 0, 0.015], ["O", "2m", 0.2351, 0, 0.1877], ["O", "2m", 0.2246, 0, 0.636], ["O", "2m", 0.2907, 0, 0.3577], ["O", "2m", 0.3049, 0, 0.5182], ["O", "2m", 0.354, 0, 0.8683], ["O", "2m", 0.3819, 0, 0.7449], ["O", "2m", 0.4193, 0, 0.1935], ["O", "2m", 0.4123, 0, 0.0353], ["O", "2m", 0.4964, 0, 0.3524], ["O", "2n", 0.0322, 0.5, 0.7767], ["O", "2n", 0.0721, 0.5, 0.5753], ["O", "2n", 0.1269, 0.5, 0.0866], ["O", "2n", 0.1979, 0.5, 0.4167], ["O", "2n", 0.2455, 0.5, 0.7566], ["O", "2n", 0.2847, 0.5, 0.9479], ["O", "2n", 0.3577, 0.5, 0.2804], ["O", "2n", 0.3652, 0.5, 0.6306], ["O", "2n", 0.4856, 0.5, 0.8613]], "relaxed_in": "r²SCAN0", "starting_structure": "a calculated one from the Materials Project", "before_relaxation": {"space_group": "P2/m", "cell": {"a": 14.199, "b": 3.859, "c": 18.287, "beta": 109.71}, "sites": [["W", "2m", 0.0254, 0, 0.7766], ["W", "2m", 0.083, 0, 0.5834], ["W", "2m", 0.1252, 0, 0.0849], ["W", "2m", 0.1921, 0, 0.4176], ["W", "2m", 0.2537, 0, 0.7605], ["W", "2m", 0.2865, 0, 0.9506], ["W", "2m", 0.3449, 0, 0.2797], ["W", "2m", 0.3725, 0, 0.6277], ["W", "2m", 0.4998, 0, 0.8568], ["O", "1a", 0, 0, 0], ["O", "2m", 0.0289, 0, 0.146], ["O", "2m", 0.0738, 0, 0.4687], ["O", "2m", 0.0862, 0, 0.312], ["O", "2m", 0.105, 0, 0.6998], ["O", "2m", 0.1756, 0, 0.8413], ["O", "2m", 0.2067, 0, 0.0231], ["O", "2m", 0.2267, 0, 0.1898], ["O", "2m", 0.2336, 0, 0.6398], ["O", "2m", 0.2896, 0, 0.3589], ["O", "2m", 0.3081, 0, 0.5215], ["O", "2m", 0.3619, 0, 0.8711], ["O", "2m", 0.3891, 0, 0.7455], ["O", "2m", 0.4115, 0, 0.1961], ["O", "2m", 0.4145, 0, 0.0414], ["O", "2m", 0.4882, 0, 0.3512], ["O", "2n", 0.0338, 0.5, 0.7772], ["O", "2n", 0.0812, 0.5, 0.5835], ["O", "2n", 0.1251, 0.5, 0.0878], ["O", "2n", 0.1899, 0.5, 0.4208], ["O", "2n", 0.2527, 0.5, 0.7606], ["O", "2n", 0.2853, 0.5, 0.9495], ["O", "2n", 0.3498, 0.5, 0.2793], ["O", "2n", 0.3721, 0.5, 0.6322], ["O", "2n", 0.4906, 0.5, 0.8563]]}}, "values": {"volume_Å3_per_atom": 12.9, "density_g_per_cm3": 7.86, "formation_energy_eV_per_atom": -2.177, "band_gap_eV": 0.0, "magnetic_order": "ferromagnetic", "net_spin_moment_μB_per_formula_unit": 1.0, "largest_atomic_spin_moment_μB": 0.09}, "measured": ["Measured at an unlisted temperature: a = 14.028 Å, b = 3.783 Å, c = 17.704 Å and β = 110.59° (Lamire et al., Revue de Chimie Minerale 24, 369, 1987; COD 1001678). The relaxed volume is 1.7% smaller. In the measured cell, the relaxed fractional coordinates put every atom within 0.06 Å of its measured place."], "notes_on_the_results": {"notes": ["Relaxed W₁₈O₄₉: space group P2/m, 67 atoms in the primitive cell, 12.90 Å³ per atom, 7.86 g/cm³", "Neighbours: W1, W3, W4, W6, W7, W8 and W9 have 6 O at 1.76 to 2.10 Å [WO₆ octahedron, uneven bonds, angles 70 to 107°]. W2 has 6 O at 1.88 to 2.06 Å and 1 W at 2.59 Å [WO₆ octahedron, angles 70 to 100°]. W5 has 7 O at 1.88 to 2.07 Å [WO₇ pentagonal bipyramid]. O1, O2, O4, O7, O8, O10, O11, O15, O17, O18, O19, O20, O21, O22, O23, O24 and O25 have 2 W at 1.78 to 1.99 Å (157 to 180° apart). O3, O5, O6 and O12 have 3 W at 1.97 to 2.10 Å. O9 has 3 W (1 at 2.02, 1 at 2.05 and 1 at 2.06 Å). O13 has 3 W (1 at 1.98, 1 at 2.00 and 1 at 2.06 Å). O14 has 2 W at 1.76 and 2.02 Å (166° apart). O16 has 2 W at 1.81 and 1.97 Å (152° apart).", "DFT ends in this structure both from the starting structure and from a learned potential's guess. Those two relaxations were in r²SCAN, from whose result r²SCAN0 went on.", "Formation energy: −2.177 eV per atom, from bcc W (space group Im-3m) and O₂ molecules.", "Magnetism: ferromagnetic, with a net moment of 1.00 μB per formula unit (μ₀M = 0.013 T). The pairs that O bridges at over 140° are W–O–W at 3.75 Å (176 to 179°). The moments within atomic spheres, whose radii are about 0.4 of each atom's shortest bond and so grow with it, are W2 0.09, W5 0.05, W6 0.04, W9 0.03 μB. r²SCAN gives smaller moments or none. These came from a start with parallel high spins in r²SCAN0, which ended 1 meV per atom below its run from r²SCAN's state, before any atom moved. Opposed spins of that size weren't tried, so they may lie lower.", "r²SCAN had relaxed the crystal to 13.17 Å³ per atom.", "Band gap (r²SCAN0): none, so it is a metal."]}, "run_times": {"this_calculation": ["The learned potential PET-MAD, first guess at the structure, which DFT may not use (67 atoms): 29 s on 4 vCPUs (Intel Xeon).", "r²SCAN single point, 19 runs (67 atoms): from 13 s (24 k-points, light settings) to 4.4 min (24 k-points, spin-polarised, light settings) on 16 vCPUs, summing to 24 min.", "r²SCAN single point (67 atoms, 6 k-points): 26 s on 4 vCPUs (AMD EPYC).", "r²SCAN relaxation, 3 runs (67 atoms): from 2.2 min (54 k-points, 7 steps) to 3.4 min (21 k-points, spin-polarised, 11 steps) on 16 vCPUs, summing to 8.6 min.", "r²SCAN single point, 2 runs (67 atoms, 24 k-points, spin-polarised, light settings): 3.2 to 9.8 min each on 16 vCPUs.", "r²SCAN+U single point, 25 runs (67 atoms): from 17 s (24 k-points, light settings) to 10 min (24 k-points, spin-polarised, light settings) on 16 vCPUs, summing to 86 min.", "r²SCAN+U search for the lowest filling of the orbitals, 2 runs (67 atoms, 4 k-points, spin-polarised, light settings): 6.8 to 13 min each on 16 vCPUs (Intel Xeon).", "r²SCAN+U single point, 3 runs (67 atoms, spin-polarised, light settings): from 69 s (6 k-points) to 28 min (24 k-points) on 16 vCPUs, summing to 34 min.", "r²SCAN0 single point, 4 runs (67 atoms, 6 k-points): from 8.2 min to 20 min (spin-polarised) on 32 vCPUs, summing to 54 min.", "PBEsol+U single point, 2 runs (67 atoms, 4 k-points, spin-polarised): 89 to 96 s each on 4 vCPUs (Intel Xeon).", "PBEsol+U search for the lowest filling of the orbitals (67 atoms, 4 k-points, spin-polarised, light settings): 2.1 min on 16 vCPUs (AMD EPYC).", "r²SCAN0 relaxation, 2 runs (67 atoms, 6 k-points, 8 steps): 45 min and 64 min (spin-polarised) on 32 vCPUs.", "Together these used 138 vCPU-hours."]}}